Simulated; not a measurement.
{"material": "ScIr₂ on AlN(10-10)", "family": "contacts to nitride semiconductors", "design": {"semiconductor": "AlN", "face": "(10-10)", "contact": "ScIr2"}, "name": "ScIr₂ on AlN(10-10)", "semiconductor": "AlN", "semiconductor_face": "(10-10)", "contact": "ScIr2", "contact_structure": "relaxed from COD 2310175", "contact_space_group": "Fd-3m", "spin": "none, so any magnetic order is left out", "terminating_element": null, "segregated_element": null, "method": "Periodic cells of alternating semiconductor and contact, each with two interfaces and its own orientation of the contact, which takes the strain. The learned potential PET-MAD chose each cell's endings and arrangement. Our DFT code then relaxed all but the semiconductor's middle in r²SCAN (PAW, 480 eV). A barrier joins r²SCAN's Fermi level to the bulk's HSE06 band edges through the electrostatic potential in that middle, with spin–orbit coupling in the valence edge. It and the interface energy are means of the cell's two interfaces. The interface energy is against the bulk semiconductor and the strained contact, whose strain energy is the learned potential's, at the chemical potentials given, which are in the middle of any range that is left free, and against the pure element for any added atoms. That with no reservoir has each cell at the potentials that favour it least, of those that the two crystals allow. A relaxation has settled once its forces are under 0.12 eV/Å and the next step promises under 0.03 eV, or once they are under 0.35 eV/Å and two steps have gained under 0.03 eV.", "check_against_measurements": {"summary": "This method failed its comparison with measurements on such contacts. Against published electron barriers of 13 contacts on GaN and AlN, it was 1.16 eV off (root mean square), though studies of n-type and p-type layers differ by more than that among themselves. Within one study, the difference between two contacts was 1.00 eV off, which is worse than the 0.42 eV of predicting none. AlGaN₂, BN, most compounds and interface energies are unchecked. That comparison came before the search was made to favour stoichiometric faces, and a rerun of most of its cases was still worse than predicting none. The calculated gaps of GaN and AlN are 3.15 and 5.61 eV, against a measured 3.43 (Liu et al., MRS Proceedings) and 6.02 (Physical Review B 82, 075208, 2010). So these values are this method's, and aren't known to be a real contact's.", "properties": {}}, "notes": ["with one cell, the barrier is that of the arrangement found, and another search could give a different one", "every interface is clean and at 0 K; the search lets the outer 3 to 4 Å of each crystal mix, which for a reactive metal can take up most or all of the contact, as that may be only 11 Å thick", "the search is short and can miss the lowest arrangement, and the barriers have no image lowering or band bending", "the k-mesh is shifted to leave out the zone's centre, so states at a band's very edge aren't sampled; a negative barrier means that the Fermi level lies in the band, and its size is rough", "VASP supplied the band edges' small steps from the k-mesh to the true extrema, and the spin–orbit shift", "in choosing the cells, any more or less N than a stoichiometric face has was priced at whichever end of the semiconductor's range of chemical potentials favours it least"], "electron_barrier_eV": 2.9, "hole_barrier_eV": 2.71, "hse06_band_gap_eV": 5.61, "interface_energy_J_per_m2": 1.91, "interface_energy_with_no_reservoir_J_per_m2": 2.55, "values_are": "means over the cells", "cells_without_a_result": 0, "barrier_standard_error_eV": 0.27, "barrier_standard_error_is": "from the 0.27 eV by which such a contact's cells usually scatter", "chemical_potentials_against_the_elements_eV": {"Al": -1.63, "N": -1.63, "Sc": -1.24, "Ir": -0.62}, "cells": [{"contact_face": "(111)", "contact_strains_percent": [3.4, -4.4], "area_angstrom2": 46.3, "formula": "Al54Ir26N54Sc16", "electron_barrier_eV": 2.9, "hole_barrier_eV": 2.71, "interface_energy_J_per_m2": 1.91, "k_mesh": [6, 4, 1], "largest_force_eV_per_angstrom": 0.084, "relaxation_settled": true, "thickest_mixed_layer_angstrom": 0.0, "contact_atoms": 42, "contact_atoms_over_3.6_angstrom_from_the_semiconductors": 30, "structure_from_the_learned_potential": {"lattice_angstrom": [[0.0, 4.974, 0.0], [-9.318, 0.0, 0.0], [0.059, 0.034, 39.582]], "species": ["Ir", "Ir", "Ir", "Ir", "Ir", "Ir", "Sc", "Sc", "Ir", "Ir", "Sc", "Sc", "N", "Al", "Al", "N", "Al", "N", "N", "Al", "Al", "N", "Al", "N", "Al", "N", "N", "Al", "N", "Al", "N", "N", "Al", "Al", "N", "Al", "Al", "N", "Al", "N", "Al", "N", "Al", "N", "Al", "N", "Al", "N", "Al", "N", "Al", "N", "Al", "N", "Al", "N", "Al", "N", "Al", "N", "Al", "N", "Al", "N", "Al", "N", "Al", "N", "Al", "N", "Al", "N", "Al", "N", "Al", "N", "Al", "N", "Al", "N", "Al", "N", "Al", "N", "Al", "N", "Al", "N", "Al", "N", "Al", "N", "Al", "N", "Al", "N", "Al", "Al", "N", "Al", "N", "N", "Al", "N", "Al", "N", "N", "Al", "N", "Al", "N", "Al", "Al", "N", "N", "Al", "Al", "N", "Al", "N", "Sc", "Sc", "Ir", "Ir", "Sc", "Sc", "Ir", "Ir", "Ir", "Ir", "Ir", "Ir", "Sc", "Sc", "Ir", "Ir", "Sc", "Sc", "Ir", "Ir", "Ir", "Ir", "Ir", "Ir", "Sc", "Sc", "Ir", "Ir", "Sc", "Sc"], "cartesian_positions_angstrom": [[-5.222, 4.504, -15.633], [-0.612, 2.085, -15.577], [-7.812, 3.513, -15.665], [-5.655, 1.989, -15.487], [-3.139, 1.082, -15.371], [-1.016, 4.549, -15.295], [-7.846, 0.772, -14.169], [-3.288, 3.439, -13.783], [-4.838, 0.653, -13.284], [-9.156, 3.417, -13.28], [-1.52, 1.131, -13.151], [-6.342, 3.182, -13.126], [-3.113, 3.043, -11.383], [-3.276, 4.91, -11.208], [-9.227, 4.873, -11.138], [-9.314, 3.028, -11.154], [-6.152, 0.078, -11.118], [-6.216, 3.159, -11.077], [-1.586, 0.588, -10.52], [-1.6, 2.507, -10.383], [-4.641, 2.51, -10.336], [-7.744, 0.615, -10.283], [-7.754, 2.493, -10.284], [-4.644, 0.641, -10.184], [-1.566, 4.979, -8.565], [-1.569, 3.077, -8.583], [-4.64, 3.089, -8.512], [-7.756, 4.973, -8.477], [-7.773, 3.083, -8.496], [-4.657, 4.973, -8.435], [-0.025, 0.595, -7.66], [-3.078, 0.599, -7.625], [-0.015, 2.498, -7.632], [-3.101, 2.497, -7.62], [-6.217, 0.603, -7.593], [-6.206, 2.501, -7.612], [-6.214, 0.009, -5.803], [-6.21, 3.088, -5.825], [-3.097, 0.011, -5.817], [-3.102, 3.087, -5.835], [-0.007, 0.014, -5.832], [-0.007, 3.086, -5.844], [-7.765, 2.501, -4.931], [-7.765, 0.602, -4.931], [-4.659, 2.501, -4.931], [-4.659, 0.602, -4.931], [-1.553, 2.501, -4.931], [-1.553, 0.602, -4.931], [-4.659, 0.014, -3.138], [-4.659, 3.089, -3.138], [-1.553, 0.014, -3.138], [-1.553, 3.089, -3.138], [-7.765, 0.014, -3.138], [-7.765, 3.089, -3.138], [-6.212, 2.501, -2.242], [-6.212, 0.602, -2.242], [-3.106, 2.501, -2.242], [-3.106, 0.602, -2.242], [0.0, 2.501, -2.242], [0.0, 0.602, -2.242], [-3.106, 0.014, -0.448], [-3.106, 3.089, -0.448], [0.0, 0.014, -0.448], [0.0, 3.089, -0.448], [-6.212, 0.014, -0.448], [-6.212, 3.089, -0.448], [-4.659, 2.501, 0.448], [-4.659, 0.602, 0.448], [-1.553, 2.501, 0.448], [-1.553, 0.602, 0.448], [-7.765, 2.501, 0.448], [-7.765, 0.602, 0.448], [-1.553, 0.014, 2.242], [-1.553, 3.089, 2.242], [-7.765, 0.014, 2.242], [-7.765, 3.089, 2.242], [-4.659, 0.014, 2.242], [-4.659, 3.089, 2.242], [-3.106, 2.501, 3.138], [-3.106, 0.602, 3.138], [0.0, 2.501, 3.138], [0.0, 0.602, 3.138], [-6.212, 2.501, 3.138], [-6.212, 0.602, 3.138], [0.0, 0.014, 4.931], [0.0, 3.089, 4.931], [-6.212, 0.014, 4.931], [-6.212, 3.089, 4.931], [-3.106, 0.014, 4.931], [-3.106, 3.089, 4.931], [-1.561, 2.499, 5.817], [-1.557, 0.601, 5.835], [-7.763, 2.497, 5.803], [-7.767, 0.603, 5.826], [-4.652, 2.502, 5.831], [-4.653, 0.601, 5.843], [-1.558, 4.986, 7.62], [-7.771, 4.989, 7.613], [-7.76, 3.092, 7.593], [-4.644, 4.988, 7.632], [-1.581, 3.088, 7.625], [-4.634, 3.085, 7.658], [-0.002, 2.488, 8.435], [-6.204, 0.6, 8.497], [-6.22, 2.489, 8.476], [-0.02, 0.604, 8.515], [-3.091, 0.594, 8.582], [-3.092, 2.497, 8.566], [-0.016, 3.129, 10.183], [-6.221, 4.984, 10.286], [-6.232, 3.105, 10.278], [-0.02, 4.998, 10.339], [-3.059, 4.999, 10.381], [-3.072, 3.079, 10.521], [-7.761, 0.674, 11.081], [-7.823, 2.568, 11.11], [-4.751, 2.395, 11.142], [-4.662, 0.547, 11.159], [-1.383, 2.424, 11.21], [-1.549, 0.556, 11.389], [-7.627, 0.728, 13.13], [-3.132, 3.659, 13.134], [-4.819, 0.959, 13.284], [-9.135, 3.151, 13.282], [-1.359, 0.985, 13.802], [-6.122, 3.281, 14.166], [-3.632, 2.083, 15.295], [-8.331, 4.526, 15.469], [-1.514, 3.597, 15.376], [-6.157, 1.054, 15.665], [-4.047, 4.591, 15.576], [-8.737, 2.068, 15.66], [-1.561, 0.918, 17.021], [-6.228, 3.419, 17.236], [-7.819, 0.846, 17.696], [-3.021, 3.331, 17.586], [-9.322, 3.384, 18.206], [-4.539, 0.949, 18.179], [-6.717, 2.009, 19.704], [-2.149, 4.662, 19.626], [0.018, 1.081, 19.876], [-4.63, 3.564, 19.699], [-7.218, 4.493, 19.89], [-2.467, 2.175, 19.962], [-0.072, 3.441, 21.396], [-4.603, 0.9, 21.378], [-6.081, 3.345, 21.889], [-1.573, 0.851, 21.997], [-7.702, 0.932, 22.344], [-3.037, 3.404, 22.569]]}, "structure_relaxed_in_r2scan": {"lattice_angstrom": [[0.0, 4.974, 0.0], [-9.318, 0.0, 0.0], [0.124, 0.05, 39.631]], "species": ["Ir", "Ir", "Ir", "Ir", "Ir", "Ir", "Sc", "Sc", "Ir", "Ir", "Sc", "Sc", "N", "Al", "Al", "N", "Al", "N", "N", "Al", "Al", "N", "Al", "N", "Al", "N", "N", "Al", "N", "Al", "N", "N", "Al", "Al", "N", "Al", "Al", "N", "Al", "N", "Al", "N", "Al", "N", "Al", "N", "Al", "N", "Al", "N", "Al", "N", "Al", "N", "Al", "N", "Al", "N", "Al", "N", "Al", "N", "Al", "N", "Al", "N", "Al", "N", "Al", "N", "Al", "N", "Al", "N", "Al", "N", "Al", "N", "Al", "N", "Al", "N", "Al", "N", "Al", "N", "Al", "N", "Al", "N", "Al", "N", "Al", "N", "Al", "N", "Al", "Al", "N", "Al", "N", "N", "Al", "N", "Al", "N", "N", "Al", "N", "Al", "N", "Al", "Al", "N", "N", "Al", "Al", "N", "Al", "N", "Sc", "Sc", "Ir", "Ir", "Sc", "Sc", "Ir", "Ir", "Ir", "Ir", "Ir", "Ir", "Sc", "Sc", "Ir", "Ir", "Sc", "Sc", "Ir", "Ir", "Ir", "Ir", "Ir", "Ir", "Sc", "Sc", "Ir", "Ir", "Sc", "Sc"], "cartesian_positions_angstrom": [[-5.323, 4.521, -15.716], [-0.66, 2.019, -15.578], [-7.845, 3.417, -15.672], [-5.624, 2.01, -15.494], [-3.177, 0.985, -15.408], [-1.028, 4.476, -15.364], [-7.851, 0.708, -14.226], [-3.346, 3.329, -13.69], [-4.85, 0.589, -13.37], [-9.191, 3.359, -13.271], [-1.514, 0.985, -13.206], [-6.391, 3.137, -13.11], [-3.123, 3.075, -11.362], [-3.326, 4.952, -11.238], [-9.199, 4.905, -11.164], [-9.297, 3.067, -11.125], [-6.119, 0.098, -11.157], [-6.216, 3.158, -11.072], [-1.586, 0.602, -10.54], [-1.596, 2.521, -10.413], [-4.638, 2.518, -10.324], [-7.721, 0.622, -10.277], [-7.75, 2.498, -10.276], [-4.649, 0.654, -10.143], [-1.569, 4.989, -8.605], [-1.571, 3.084, -8.59], [-4.643, 3.1, -8.497], [-7.748, 4.982, -8.496], [-7.767, 3.092, -8.483], [-4.657, 4.982, -8.429], [-0.027, 0.599, -7.668], [-3.069, 0.604, -7.619], [-0.018, 2.504, -7.647], [-3.097, 2.502, -7.629], [-6.219, 0.607, -7.579], [-6.204, 2.504, -7.611], [-6.215, 0.011, -5.806], [-6.21, 3.092, -5.815], [-3.094, 0.013, -5.826], [-3.101, 3.089, -5.831], [-0.008, 0.016, -5.849], [-0.007, 3.086, -5.843], [-7.765, 2.501, -4.931], [-7.765, 0.602, -4.931], [-4.659, 2.501, -4.931], [-4.659, 0.602, -4.931], [-1.553, 2.501, -4.931], [-1.553, 0.602, -4.931], [-4.659, 0.014, -3.138], [-4.659, 3.089, -3.138], [-1.553, 0.014, -3.138], [-1.553, 3.089, -3.138], [-7.765, 0.014, -3.138], [-7.765, 3.089, -3.138], [-6.212, 2.501, -2.242], [-6.212, 0.602, -2.242], [-3.106, 2.501, -2.242], [-3.106, 0.602, -2.242], [0.0, 2.501, -2.242], [0.0, 0.602, -2.242], [-3.106, 0.014, -0.448], [-3.106, 3.089, -0.448], [0.0, 0.014, -0.448], [0.0, 3.089, -0.448], [-6.212, 0.014, -0.448], [-6.212, 3.089, -0.448], [-4.659, 2.501, 0.448], [-4.659, 0.602, 0.448], [-1.553, 2.501, 0.448], [-1.553, 0.602, 0.448], [-7.765, 2.501, 0.448], [-7.765, 0.602, 0.448], [-1.553, 0.014, 2.242], [-1.553, 3.089, 2.242], [-7.765, 0.014, 2.242], [-7.765, 3.089, 2.242], [-4.659, 0.014, 2.242], [-4.659, 3.089, 2.242], [-3.106, 2.501, 3.138], [-3.106, 0.602, 3.138], [0.0, 2.501, 3.138], [0.0, 0.602, 3.138], [-6.212, 2.501, 3.138], [-6.212, 0.602, 3.138], [0.0, 0.014, 4.931], [0.0, 3.089, 4.931], [-6.212, 0.014, 4.931], [-6.212, 3.089, 4.931], [-3.106, 0.014, 4.931], [-3.106, 3.089, 4.931], [-1.565, 2.501, 5.826], [-1.558, 0.603, 5.831], [-7.762, 2.498, 5.807], [-7.767, 0.606, 5.816], [-4.651, 2.504, 5.849], [-4.652, 0.6, 5.843], [-1.562, 4.992, 7.629], [-7.774, 4.993, 7.612], [-7.759, 3.096, 7.58], [-4.642, 4.994, 7.647], [-1.591, 3.094, 7.619], [-4.633, 3.089, 7.668], [-0.004, 2.499, 8.43], [-6.211, 0.609, 8.483], [-6.23, 2.499, 8.496], [-0.018, 0.617, 8.499], [-3.089, 0.602, 8.589], [-3.09, 2.506, 8.604], [-0.013, 3.146, 10.144], [-6.229, 4.99, 10.278], [-6.257, 3.115, 10.277], [-0.024, 5.01, 10.328], [-3.065, 5.014, 10.41], [-3.074, 3.094, 10.538], [-7.764, 0.678, 11.074], [-7.859, 2.593, 11.155], [-4.778, 2.423, 11.162], [-4.68, 0.583, 11.127], [-1.336, 2.469, 11.24], [-1.541, 0.592, 11.367], [-7.592, 0.677, 13.113], [-3.15, 3.512, 13.189], [-4.794, 0.903, 13.27], [-9.128, 3.094, 13.369], [-1.32, 0.875, 13.712], [-6.132, 3.228, 14.22], [-3.637, 2.031, 15.353], [-8.36, 4.533, 15.489], [-1.49, 3.514, 15.403], [-6.137, 0.97, 15.671], [-4.005, 4.546, 15.57], [-8.667, 2.07, 15.726], [-1.531, 0.872, 16.993], [-6.216, 3.35, 17.281], [-7.748, 0.797, 17.723], [-3.03, 3.313, 17.616], [-9.313, 3.336, 18.243], [-4.506, 0.871, 18.211], [-6.702, 1.943, 19.744], [-2.134, 4.587, 19.668], [0.035, 0.981, 19.867], [-4.598, 3.468, 19.749], [-7.184, 4.426, 19.894], [-2.431, 2.1, 19.96], [-0.054, 3.362, 21.413], [-4.562, 0.857, 21.384], [-6.102, 3.297, 21.908], [-1.518, 0.834, 22.007], [-7.655, 0.868, 22.346], [-3.02, 3.366, 22.642]]}}], "notes_on_the_results": {"notes": ["the search could add or remove atoms at the chemical potentials given, as if from a reservoir, and the interface energy includes what that gained; had the two crystals been their only source, with pure elements left over, the same cells would give 2.55 J/m², or less if those elements reacted in turn"]}, "run_times": ["structure search with the learned potential PET-MAD (150 atoms): 643 s on 16 vCPUs (AMD EPYC).", "r²SCAN relaxation in our DFT code (150 atoms): 326 s on 16 vCPUs (AMD EPYC).", "r²SCAN single point in our DFT code (150 atoms): 873 s on 16 vCPUs (Intel Xeon)."]}